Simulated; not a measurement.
{"formula": "YIrF6", "space_group": "R-3", "property": "refractive index and optical absorption", "method": {"name": "r²SCAN with spin–orbit coupling, by independent particles, with the shift that would give HSE06's gap without the coupling, and without excitons, local fields or phonons", "program": "dft", "known_error": "In our tests it missed 15 measured gaps of compounds of Tl, Pb or Bi by 0.4 eV on average, mostly too low, and eight refractive indices were 4% too high."}, "notes": ["Each transition is smeared by 0.1 eV, which limits how well an onset is placed.", "If this gap lies between the filled and the empty d levels of Ir, excitations within that shell can absorb light far below it.", "The onsets share the error of HSE06's gap. We have no test on such crystals, and in our tests on nine compounds of Pd, Pt or Ir without moments, none an oxide, fluoride or chloride, HSE06 missed the measured gap by 0.3 eV on average, either way.", "The remaining notes are on the crystal's structure and ground state.", "In our tests on compounds of Rh, Ir, Pd, Pt or Au with oxygen or a halogen, the gap in r²SCAN was typically 30 to 50% narrower than HSE06's, which may itself be too wide.", "With spin–orbit coupling a gap in r²SCAN is usually too narrow, so it needn't be nearer the real one than the gap without."], "structure": {"cell": {"a": 5.279, "c": 14.838}, "sites": [["Y", "3a", 0, 0, 0], ["Ir", "3b", 0, 0, 0.5], ["F", "18f", 0.0193, 0.3719, 0.2474]], "relaxed_in": "r²SCAN", "starting_structure": "a calculated one from the Alexandria database"}, "values": {"refractive_index_at_long_wavelengths": 1.56, "electronic_permittivity": 2.44, "refractive_index_at_589_nm": 1.58, "refractive_index_at_589_nm_by_polarisation": {"across c": 1.57, "along c": 1.59}, "birefringence_at_long_wavelengths": 0.019, "birefringence_at_589_nm": 0.02, "abbe_number": 64, "onset_of_direct_absorption_at_1_per_μm_eV": 4.38, "onset_above_band_gap_eV": 0.23, "onset_of_direct_absorption_at_10_per_μm_eV": 6.83, "direct_absorption_at_589_nm_per_μm": 0, "efficiency_of_an_ideal_solar_cell_0.5_μm_thick_by_direct_absorption_percent": 0.0}, "ground_state": {"method": "r²SCAN", "program": "dft", "energy_above_hull_meV_per_atom": 73, "magnetic_order": "none"}, "notes_on_the_results": {"notes": ["Every transition is moved up by 1.65 eV, which without the coupling would make the least direct gap 4.56 eV, as in HSE06. The coupling narrows r²SCAN's least direct gap by 0.30 eV, to 2.61 eV, which the shift makes 4.26 eV. It narrows r²SCAN's band gap by 0.36 eV, and the same change turns the 4.50 eV in HSE06 into 4.14 eV.", "Some polarisation reaches 1 per μm at 4.32 eV, and at 4.46 eV all of them do, a spread of 0.14 eV. By axis, it is first reached at 4.46 eV across c and 4.32 eV along c.", "Up to 11 eV, the mean ε₂, smoothed by 0.1 eV, has peaks of 0.15 at 5.3 eV, 0.58 at 6.9 eV, 0.98 at 7.7 eV and 4.9 at 10.3 eV.", "Without the coupling, by the same functional and shift, absorption would reach 1 per μm at 4.63 eV, which is 0.13 eV above its band gap of 4.50 eV; the spread between polarisations would be 0.09 eV; the index at 589 nm would be 1.58; the Abbe number would be 63.4; a film's efficiency would be 0.0%."]}, "run_times": {"this_property": ["r²SCAN single point (8 atoms, 98 k-points): 5 s on 4 vCPUs (AMD EPYC).", "HSE06 single point with band energies (8 atoms, 98 k-points, bands at 3 k-points): 15 s on 16 vCPUs (AMD EPYC).", "r²SCAN+SOC single point with band energies (8 atoms, 98 k-points, with a search for the band edges over many further k-points): 6 s on 16 vCPUs (AMD EPYC).", "r²SCAN+SOC single point with independent-particle optics (8 atoms, 5×5×5 k-mesh, 20×20×20 k-mesh for the optics, 142 bands): 5.1 min on 16 vCPUs (AMD EPYC).", "r²SCAN single point with independent-particle optics (8 atoms, 5×5×5 k-mesh, 20×20×20 k-mesh for the optics, 71 bands): 51 s on 16 vCPUs (AMD EPYC).", "r²SCAN single point with independent-particle optics (8 atoms, 162 k-points, 81-point k-mesh for the optics, 71 bands, k·p interpolation between the k-points): 31 s on 4 vCPUs (AMD EPYC).", "Together these used 1.7 vCPU-hours."]}}